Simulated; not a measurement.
{"formula": "ScCo4Sb2", "space_group": "P4_2/mnm", "property": "Mössbauer parameters", "of": {"nucleus": "121Sb"}, "method": {"name": "r²SCAN", "program": "dft", "known_error": "In our tests its isomer shifts missed 16 measured ones by 0.5 mm/s on average, and its quadrupole couplings missed 83 measured ones of various elements, three of them Sb's, by 10% in the median."}, "notes": ["The parameters are for atoms at rest. Velocities are for the γ ray of 37.13 keV. The coupling is eQVzz, for the ground level's tabulated quadrupole moment Q of −543 mb (Stone, IAEA, INDC(NDS)-0833, 2021).", "The hyperfine field rests on the calculated magnetic order, leaves out its orbital and dipolar parts, and isn't given as a value. At Sb in Pd₂MnSb it was 15% too large (Phys. Rev. C 13, OSTI 7362589).", "The isomer shift is against InSb, from the density at the nucleus by a straight line that is fitted to the measured shifts of 16 sites. In our tests that line put InSb itself at +0.47 mm/s, and not at zero. How well it ranks similar crystals hasn't been tested.", "Spin–orbit coupling is left out, which can move the gradients at and beside Sb. In our tests it moved some heavy elements' by next to nothing, and Bi's in Bi₂Se₃ by over half.", "The gradients are those of the magnetic state, whose order, uneven filling of the orbitals or slight distortion can give a site a gradient or an asymmetry that the structure's symmetry forbids.", "The remaining notes are on the crystal's structure and ground state.", "r²SCAN puts the magnetic metals Cr, Fe and Co too low in energy beside many of their compounds, so one that has been made can seem unstable, most of all where that element is among its competing phases.", "r²SCAN can give a metal moments that are too large, or that the real one lacks, and can choose the wrong order."], "values": {"sites": {"Sb": {"isomer_shift_mm_per_s": 2.73, "quadrupole_coupling_mm_per_s": -3.5, "Vzz_1e21_V_per_m2": 7.99, "asymmetry": 0.07, "Vzz_axis": "at right angles to c", "contact_hyperfine_field_T": null}}}, "structure": {"cell": {"a": 7.309, "c": 4.104}, "sites": [["Sc", "2a", 0, 0, 0], ["Co", "8i", 0.1299, 0.5984, 0], ["Sb", "4f", 0.2885, 0.2885, 0]], "relaxed_in": "r²SCAN", "starting_structure": "a guess, made by putting other elements into a structure that a learned potential had relaxed, and scaling its cell"}, "ground_state": {"method": "r²SCAN", "program": "dft", "energy_above_hull_meV_per_atom": 209, "magnetic_order": "ferromagnetic"}, "notes_on_the_results": {"notes": ["At Sb the calculation gives a contact hyperfine field of +22.9 T, counted as positive along the crystal's net spin moment.", "By Löwdin's projections, Sb's valence shell holds 1.56 s and 3.98 p electrons, of which the p orbital along the axis of Vzz holds 1.27 electrons, and the two across it 1.36 each on average. These counts move charge from anions to cations, so they compare only between sites with like neighbours, and to about 0.03 electron. In our tests an imbalance of under 0.2 electron followed the gradient poorly. In a few test crystals an s electron was worth about −19 mm/s of shift, and a p electron +1."]}, "run_times": {"this_property": ["r²SCAN single point with electric field gradients, 2 runs (14 atoms, spin-polarised): 76 s (384 k-points) and 2.1 min (792 k-points) on 16 vCPUs (Intel Xeon).", "r²SCAN single point (14 atoms, 384 k-points, spin-polarised): 1.7 min on 16 vCPUs (Intel Xeon).", "Together these used 81 vCPU-minutes."]}}